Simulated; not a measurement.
{"material": "GaN with Mg on 4.17% of the cation sites and Ge on 4.17% of the cation sites, stress-free", "wanted": "its permittivity, stiffness and piezoelectric constants", "series": ["GaN with 2 Mg on cation sites and 2 X on cation sites, in a cell of 48 formula units, stress-free: the element X changes", "GaN with 2 X on cation sites and 2 Ge on cation sites, in a cell of 48 formula units, stress-free: the element X changes", "GaN with n Mg on cation sites and n Ge on cation sites, in a cell of 48 formula units, stress-free: the number n changes"], "method": "Plane-wave PAW DFT in our DFT code, at 0 K, in a neutral periodic cell of 48 formula units, Ga44Mg2Ge2N48, with a smooth cutoff centred at 570 eV (510 in HSE06). Structures were searched with the learned potential PET-MAD, and relaxed on the forces of r²SCAN+rVV10. The cations are in one fixed quasi-random arrangement. The cell's a and c are relaxed, and it keeps its hexagonal shape. Values in r²SCAN, PBEsol, LDA and HSE06 are each relaxed again in that functional, on its own lattice. Gaps are between the last filled and the first empty level on four k-points that include Γ, after a search for lower electronic states. Optical permittivities and Born charges are by perturbation theory, on k-points that our DFT code refines. The ions' harmonic response, the stiffness and the Berry phases are by finite differences on a shifted 2×2×2 k-mesh, and in HSE06 on those four points.", "definitions": "Permittivities are relative and at fixed strain, stiffnesses are at fixed field, and piezoelectric constants are the proper ones. All are those of one domain, with no part from moving walls, hopping defects or a change of phase. Axis 3 is c, from a cation to the anion that it bonds along c, and the tensors are averaged about it. d33f = e33/C33 and e31f = e31 − e33·C13/C33 are a clamped film's, kt² = e33²/(e33² + ε₀·ε33·C33), and the sound speed is the longitudinal one at open circuit. The effective polar frequency is that at which one vibration with all the Born charges' strength would give the ions' part of the permittivity. The shifts are means along axis 3, for a field or a strain along it, and linearity is tested only there. Coordinations are Hoppe's effective ones.", "known_errors": ["Mean errors of r²SCAN+rVV10 against measurements at room temperature, with marks that were set beforehand: undoped wurtzites' stiffness, 5% on 15 values (mark 10%); undoped wurtzites' piezoelectric constants, 17% on 6 values (mark 20%); undoped wurtzites' static permittivity, 8% on 5 values (mark 15%); d33 in wurtzite alloys other than AlScN, 57% on 4 values (mark 30%), which misses; their gain in d33, 37% on 6 changes with doping (mark 50%); wurtzites' optical permittivity, 12% on 11 values (mark 10%) and 37% on 5 changes with doping (mark 50%), which misses.", "For GaN alone, the sizes were off by these amounts: static permittivity +0 to +1% (2 values); stiffness −2 to +5% (5 values); optical permittivity +1% (1 value).", "Most alloys' measured values are films' or resonators', and laboratories differ by up to about half, so that error may not all be the method's. Strained films, GaN's piezoelectric constants and hosts other than AlN, GaN and ZnO weren't checked against measurements.", "Against denser k-meshes, in three alloys, the semilocal permittivities, stiffnesses and e33 moved by 0.2% at most, and the shears' e by under 2%.", "In 8 polar cells VASP, along our DFT code's patterns of shifts, differed on average by 12.6% in the ions' part of ε33, 1.2% in e33 and 0.3% in C33.", "In 12 nitride alloys, the standard deviation between two or three quasi-random arrangements was 0 to 8% in e33, 1 to 12% in d33f and 0 to 5% in ε33."], "phases": {"wurtzite": {"static_permittivity_33": {"r²SCAN+rVV10": 10.52, "r²SCAN": 10.61, "PBEsol": 11.19, "LDA": 10.71, "HSE06": 10.27}, "static_permittivity_11": {"r²SCAN+rVV10": 9.54, "r²SCAN": 9.6, "PBEsol": 10.12, "LDA": 9.72, "HSE06": 9.26}, "optical_permittivity_33": {"r²SCAN+rVV10": 5.51, "r²SCAN": 5.5, "PBEsol": 6.0, "LDA": 5.79, "HSE06": 5.19}, "optical_permittivity_11": {"r²SCAN+rVV10": 5.35, "r²SCAN": 5.35, "PBEsol": 5.82, "LDA": 5.62, "HSE06": 5.05}, "e33_C_per_m2": {"r²SCAN+rVV10": 0.81, "r²SCAN": 0.75, "PBEsol": 0.77, "LDA": 0.84, "HSE06": 0.79}, "e31_C_per_m2": {"r²SCAN+rVV10": -0.44, "r²SCAN": -0.41, "PBEsol": -0.43, "LDA": -0.47, "HSE06": -0.42}, "e15_C_per_m2": {"r²SCAN+rVV10": -0.32, "r²SCAN": -0.29, "PBEsol": -0.3, "LDA": -0.33, "HSE06": -0.3}, "d33_pm_per_V": {"r²SCAN+rVV10": 2.8, "r²SCAN": 2.6, "PBEsol": 2.8, "LDA": 2.9, "HSE06": 2.7}, "d31_pm_per_V": {"r²SCAN+rVV10": -1.5, "r²SCAN": -1.4, "PBEsol": -1.5, "LDA": -1.5, "HSE06": -1.4}, "d15_pm_per_V": {"r²SCAN+rVV10": -3.3, "r²SCAN": -3.0, "PBEsol": -3.3, "LDA": -3.5, "HSE06": -3.0}, "d33f_pm_per_V": {"r²SCAN+rVV10": 2.08, "r²SCAN": 1.94, "PBEsol": 2.09, "LDA": 2.12, "HSE06": 2.03}, "e31f_C_per_m2": {"r²SCAN+rVV10": -0.65, "r²SCAN": -0.59, "PBEsol": -0.62, "LDA": -0.68, "HSE06": -0.62}, "thickness_coupling_kt2_percent": {"r²SCAN+rVV10": 1.8, "r²SCAN": 1.5, "PBEsol": 1.6, "LDA": 1.8, "HSE06": 1.7}, "C33_GPa": {"r²SCAN+rVV10": 392, "r²SCAN": 387, "PBEsol": 370, "LDA": 396, "HSE06": 390}, "C11_GPa": {"r²SCAN+rVV10": 357, "r²SCAN": 354, "PBEsol": 336, "LDA": 358, "HSE06": 360}, "C12_GPa": {"r²SCAN+rVV10": 134, "r²SCAN": 130, "PBEsol": 126, "LDA": 136, "HSE06": 131}, "C13_GPa": {"r²SCAN+rVV10": 97, "r²SCAN": 94, "PBEsol": 92, "LDA": 100, "HSE06": 96}, "C44_GPa": {"r²SCAN+rVV10": 95, "r²SCAN": 96, "PBEsol": 89, "LDA": 94, "HSE06": 98}, "sound_speed_along_c_km_per_s": {"r²SCAN+rVV10": 8.16, "r²SCAN": 8.12, "PBEsol": 7.94, "LDA": 8.11, "HSE06": 8.16}, "gap_eV": {"r²SCAN+rVV10": 2.28, "r²SCAN": 2.28, "PBEsol": 1.8, "LDA": 2.03, "HSE06": 3.15}, "lattice_constants_A": {"r²SCAN+rVV10": [3.181, 5.177], "r²SCAN": [3.188, 5.188], "PBEsol": [3.187, 5.189], "LDA": [3.157, 5.144], "HSE06": [3.189, 5.18]}, "what_explains_them_in_r²SCAN+rVV10": {"c_over_a": 1.628, "mean_u": 0.377, "least_and_most_buckling_of_a_column_A": [0.58, 0.68], "volume_per_cation_site_A3": 22.69, "density_g_per_cm3": 5.999, "by_element": {"Ga": {"coordination": 4.0, "bond_A": 1.944, "bader_charge_e": 1.67, "born_charge_11_33_e": [2.64, 2.77], "shift_against_N_pm_per_MV_per_cm": 0.23, "shift_against_N_pm_per_percent_of_strain": 0.84}, "Mg": {"coordination": 4.0, "bond_A": 2.036, "bader_charge_e": 1.7, "born_charge_11_33_e": [1.86, 1.98], "shift_against_N_pm_per_MV_per_cm": 0.22, "shift_against_N_pm_per_percent_of_strain": 1.22}, "Ge": {"coordination": 4.0, "bond_A": 1.878, "bader_charge_e": 2.07, "born_charge_11_33_e": [3.07, 3.18], "shift_against_N_pm_per_MV_per_cm": 0.19, "shift_against_N_pm_per_percent_of_strain": 0.71}, "N": {"coordination": 4.0, "bond_A": 1.943, "bader_charge_e": -1.68, "born_charge_11_33_e": [-2.62, -2.75]}}, "effective_polar_frequency_11_33_per_cm": [555, 532], "ions'_part_of_the_permittivity_33": {"linear": 5.02, "between fields of ±1 MV/cm": 5.02}, "with_the_ions_clamped": {"e33_C_per_m2": -0.84, "C33_GPa": 459}, "ions'_part_of_e33_C_per_m2": {"linear": 1.65, "between strains of ±0.5%": 1.65}}}}, "changes": {"from": "GaN, stress-free", "the wurtzite phase's static permittivity along c": {"r²SCAN+rVV10": -0.02, "r²SCAN": -0.02, "PBEsol": 0.0, "LDA": 0.01, "HSE06": -0.01, "methods_agree_on_the_sign": "too close to tell"}, "the wurtzite phase's e33, in C/m²": {"r²SCAN+rVV10": 0.02, "r²SCAN": 0.02, "PBEsol": 0.02, "LDA": 0.03, "HSE06": 0.02, "methods_agree_on_the_sign": "yes"}, "the wurtzite phase's d33 with its plane clamped, in pm/V": {"r²SCAN+rVV10": 0.12, "r²SCAN": 0.12, "PBEsol": 0.13, "LDA": 0.14, "HSE06": 0.11, "methods_agree_on_the_sign": "yes"}, "the wurtzite phase's thickness coupling kt², in %": {"r²SCAN+rVV10": 0.2, "r²SCAN": 0.1, "PBEsol": 0.1, "LDA": 0.1, "HSE06": 0.1, "methods_agree_on_the_sign": "too close to tell"}, "the wurtzite phase's C33, in GPa": {"r²SCAN+rVV10": -12, "r²SCAN": -12, "PBEsol": -12, "LDA": -13, "HSE06": -11, "methods_agree_on_the_sign": "yes"}}, "r²SCAN+rVV10_structure_of_the_wurtzite_phase": {"cell_A": [[9.543, 0.0, 0.0], [0.0, 11.019, 0.0], [0.0, 0.0, 10.355]], "fractional_positions": {"Ga": "0.0001 0.0003 0.9999; 0.1672 0.2500 0.9989; 0.9998 0.1667 0.2500; 0.1666 0.4158 0.2487; 0.0018 0.9995 0.5000; 0.1688 0.2487 0.5006; 0.0002 0.1670 0.7496; 0.1661 0.4161 0.7488; 0.0003 0.4995 0.9990; 0.1667 0.7500 0.9991; 0.0014 0.6654 0.2512; 0.1659 0.9168 0.2515; 0.9980 0.5003 0.5025; 0.1634 0.7516 0.5012; 0.9996 0.6664 0.7499; 0.1673 0.9179 0.7511; 0.3333 0.0000 0.9995; 0.5004 0.2512 0.9999; 0.3335 0.1674 0.2507; 0.4978 0.4164 0.2496; 0.4976 0.2473 0.5022; 0.3351 0.1641 0.7502; 0.3347 0.4991 0.9997; 0.5007 0.7493 0.9971; 0.3318 0.6654 0.2495; 0.5014 0.9181 0.2518; 0.5011 0.7519 0.5005; 0.3324 0.6680 0.7482; 0.4986 0.9175 0.7503; 0.6667 0.0003 0.9995; 0.8329 0.2495 0.9990; 0.6666 0.1669 0.2506; 0.8353 0.4157 0.2505; 0.6654 0.9993 0.5007; 0.8331 0.2484 0.5012; 0.6649 0.1658 0.7489; 0.8322 0.4171 0.7497; 0.6656 0.4997 0.9981; 0.8330 0.7502 0.9979; 0.8326 0.9192 0.2518; 0.6692 0.4997 0.5022; 0.8352 0.7525 0.5001; 0.6683 0.6664 0.7488; 0.8341 0.9175 0.7498", "Mg": "0.3331 0.0003 0.4996; 0.5009 0.4160 0.7488", "Ge": "0.3315 0.5010 0.5011; 0.6670 0.6668 0.2505", "N": "0.9989 0.9997 0.1879; 0.1658 0.2504 0.1875; 0.0006 0.1678 0.4382; 0.1701 0.4209 0.4395; 0.0001 0.0007 0.6887; 0.1671 0.2500 0.6887; 0.0001 0.1669 0.9383; 0.1674 0.4174 0.9373; 0.0002 0.4999 0.1883; 0.1669 0.7491 0.1880; 0.9985 0.6649 0.4385; 0.1598 0.9118 0.4357; 0.9999 0.4996 0.6894; 0.1651 0.7506 0.6891; 0.9994 0.6666 0.9392; 0.1657 0.9161 0.9405; 0.3340 0.9989 0.1887; 0.5015 0.2512 0.1895; 0.3327 0.1745 0.4345; 0.4950 0.4218 0.4408; 0.3325 0.9981 0.6964; 0.4998 0.2429 0.6863; 0.3337 0.1671 0.9404; 0.5004 0.4175 0.9461; 0.3323 0.5003 0.1893; 0.5051 0.7458 0.1898; 0.3331 0.6622 0.4396; 0.5069 0.9119 0.4355; 0.3259 0.5041 0.6792; 0.5009 0.7492 0.6878; 0.3335 0.6662 0.9375; 0.5008 0.9154 0.9404; 0.6671 0.0003 0.1876; 0.8327 0.2508 0.1879; 0.6665 0.1672 0.4381; 0.8337 0.4153 0.4377; 0.6675 0.9983 0.6891; 0.8332 0.2500 0.6890; 0.6666 0.1663 0.9383; 0.8331 0.4169 0.9394; 0.6673 0.5057 0.1922; 0.8281 0.7475 0.1905; 0.6681 0.6660 0.4319; 0.8334 0.9178 0.4386; 0.6741 0.5046 0.6851; 0.8343 0.7513 0.6875; 0.6675 0.6666 0.9383; 0.8336 0.9162 0.9390"}}, "run_times": ["one phase's search with PET-MAD, and its r²SCAN+rVV10 relaxations in our DFT code, 2 runs (96 atoms): 84 to 166 s each on 8 vCPUs (Intel Xeon).", "r²SCAN+rVV10 relaxations and responses to fields and strains, for 1 phase, in our DFT code (96 atoms): 4,620 s on 16 vCPUs (Intel Xeon).", "the phases relaxed again in r²SCAN, in our DFT code, with steps from PET-MAD (96 atoms): 83 s on 8 vCPUs (Intel Xeon).", "r²SCAN relaxations and responses to fields and strains, for 1 phase, in our DFT code (96 atoms): 5,424 s on 16 vCPUs (Intel Xeon).", "the phases relaxed again in PBEsol, in our DFT code, with steps from PET-MAD (96 atoms): 62 s on 8 vCPUs (Intel Xeon).", "PBEsol relaxations and responses to fields and strains, for 1 phase, in our DFT code (96 atoms): 4,769 s on 16 vCPUs (Intel Xeon).", "the phases relaxed again in LDA, in our DFT code, with steps from PET-MAD (96 atoms): 28 s on 8 vCPUs (AMD EPYC).", "LDA relaxations and responses to fields and strains, for 1 phase, in our DFT code (96 atoms): 2,136 s on 16 vCPUs (AMD EPYC).", "HSE06 relaxations and responses to fields and strains, for 1 phase, in our DFT code (96 atoms): 10,433 s on 16 vCPUs (Intel Xeon)."]}